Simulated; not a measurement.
{"series": "Core levels of the products of the adsorption of HBr on the hydroxylated (100) faces of Si and Ge", "what_changes": "the share of Ge", "about": "These values are gathered from the members' own records, and the series may have further members that aren't given here. A pair of members is compared in the methods that have both. The methods disagree on it if two put it in opposite orders, each by more than any stated margin, and it's otherwise too close to tell if one is within that margin. Signs are counted likewise. A percentage is null where the mean size is within the margin. Agreement between methods doesn't show that they're right.", "quantities": [{"quantity": "Br 3d5/2 binding energy from the clean face's vacuum level, in eV", "methods_and_checks": ["Plane-wave PAW DFT in VASP 6.6.1, as the difference of total energies with and without a core hole, corrected on a surface for the hole's periodic images. Each functional takes the same structure, which r²SCAN+rVV10 in our DFT code relaxed, mostly from a learned potential's proposal. Each element's binding energies are tied to one measured line, so the functionals' agreement on their size shows little, and it's their changes between members that test them. The runs have a frozen core, and on our test molecules r²SCAN's 2p shifts of Al, Si, P and S were on average 6 to 7% larger than all-electron PySCF's, by up to 0.6 eV, and some metals' were off by as large a share or more. A small shift whose initial- and final-state parts nearly cancel can be off by a larger one. A member with unlike atoms of an element gives the sort that its note names. Unless the quantity names an element, that atom can be of another element from one member to the next, as the one that binds comes first. Outside metals each face has its own zero, its vacuum level, so a change of binding energy between faces includes that of their potentials, and spectra wouldn't show it as it stands. Members can differ in their site and coverage, and their own records have the known errors."], "members": [{"member": "Si(100)-(2×1), with one OH and one H on each dimer, and every OH on the same side of the row", "note": "3d5/2 of Br in HBr, bonded to H; its sort is unchecked against measurements", "r²SCAN": 72.8, "HSE06": 72.77, "PBEsol": 72.87}, {"member": "Ge(100)-(2×1), with one OH and one H on each dimer, and every OH on the same side of the row", "note": "3d5/2 of Br (which has no bond to the surface); its sort is unchecked against measurements", "r²SCAN": 72.41, "HSE06": 72.39, "PBEsol": 72.51}], "agreement": {"margin": 0.1, "all methods": {"on_each_member's_sign": {"agree": 2, "disagree": 0}, "on_each_pair's_order": {"agree": 1, "disagree": 0}}, "HSE06 against r²SCAN": {"on_each_member's_sign": {"agree": 2, "disagree": 0}, "on_each_pair's_order": {"agree": 1, "disagree": 0}, "mean_difference": -0.025, "mean_absolute_difference_as_percent_of_the_mean_size": 0.0, "mean_absolute_difference_in_changes_between_members_as_percent_of_their_mean_size": 2.6}, "PBEsol against r²SCAN": {"on_each_member's_sign": {"agree": 2, "disagree": 0}, "on_each_pair's_order": {"agree": 1, "disagree": 0}, "mean_difference": 0.085, "mean_absolute_difference_as_percent_of_the_mean_size": 0.1, "mean_absolute_difference_in_changes_between_members_as_percent_of_their_mean_size": 7.7}}}, {"quantity": "shift from free HBr's Br bonded to H, in eV", "methods_and_checks": ["Plane-wave PAW DFT in VASP 6.6.1, as the difference of total energies with and without a core hole, corrected on a surface for the hole's periodic images. Each functional takes the same structure, which r²SCAN+rVV10 in our DFT code relaxed, mostly from a learned potential's proposal. Each element's binding energies are tied to one measured line, so the functionals' agreement on their size shows little, and it's their changes between members that test them. The runs have a frozen core, and on our test molecules r²SCAN's 2p shifts of Al, Si, P and S were on average 6 to 7% larger than all-electron PySCF's, by up to 0.6 eV, and some metals' were off by as large a share or more. A small shift whose initial- and final-state parts nearly cancel can be off by a larger one. A member with unlike atoms of an element gives the sort that its note names. Unless the quantity names an element, that atom can be of another element from one member to the next, as the one that binds comes first. Outside metals each face has its own zero, its vacuum level, so a change of binding energy between faces includes that of their potentials, and spectra wouldn't show it as it stands. Members can differ in their site and coverage, and their own records have the known errors."], "members": [{"member": "Si(100)-(2×1), with one OH and one H on each dimer, and every OH on the same side of the row", "note": "3d5/2 of Br in HBr, bonded to H; counted from free HBr's Br bonded to H; its sort is unchecked against measurements", "r²SCAN": -4.56, "HSE06": -4.59, "PBEsol": -4.49}, {"member": "Ge(100)-(2×1), with one OH and one H on each dimer, and every OH on the same side of the row", "note": "3d5/2 of Br (which has no bond to the surface); counted from free HBr's Br bonded to H; its sort is unchecked against measurements", "r²SCAN": -4.95, "HSE06": -4.97, "PBEsol": -4.85}], "agreement": {"margin": 0.1, "all methods": {"on_each_member's_sign": {"agree": 2, "disagree": 0}, "on_each_pair's_order": {"agree": 1, "disagree": 0}}, "HSE06 against r²SCAN": {"on_each_member's_sign": {"agree": 2, "disagree": 0}, "on_each_pair's_order": {"agree": 1, "disagree": 0}, "mean_difference": -0.025, "mean_absolute_difference_as_percent_of_the_mean_size": 0.5, "mean_absolute_difference_in_changes_between_members_as_percent_of_their_mean_size": 2.6}, "PBEsol against r²SCAN": {"on_each_member's_sign": {"agree": 2, "disagree": 0}, "on_each_pair's_order": {"agree": 1, "disagree": 0}, "mean_difference": 0.085, "mean_absolute_difference_as_percent_of_the_mean_size": 1.8, "mean_absolute_difference_in_changes_between_members_as_percent_of_their_mean_size": 7.7}}}]}